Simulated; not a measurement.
{"formula": "Mg2InAl", "space_group": "R-3m", "property": "plasma frequency and Fermi velocity", "method": {"name": "r²SCAN", "program": "The DFT code and BoltzTraP2 26.3.1", "known_error": "In our tests on 28 metals, its plasma frequencies missed the measured ones by 13% in the median and were mostly too high, most of all in the magnets Fe and FeSn, at 1.7 and 2.6 times the measured."}, "notes": ["BoltzTraP2 interpolated the bands from 765 irreducible k-points. The sums over the Fermi surface are at 300 K, without spin–orbit coupling. The plasma frequency is Drude's, unscreened. All electrons are taken to have one mean free path λ, which isn't calculated. Correlations that make electrons heavier are left out."], "structure": {"cell": {"a": 3.211, "c": 28.706}, "sites": [["Mg", "6c", 0, 0, 0.2465], ["In", "3a", 0, 0, 0], ["Al", "3b", 0, 0, 0.5]], "relaxed_in": "r²SCAN", "starting_structure": "a calculated one from the Alexandria database"}, "values": {"plasma_frequency_eV": 8.86, "rms_fermi_velocity_1e5_m_per_s": 13.3, "resistivity_times_mean_free_path_1e-16_ohm_m2": 8.78, "lowest_plasma_frequency_eV": 8.1, "highest_plasma_frequency_eV": 9.22, "resistivity_times_mean_free_path_along_best_axis_1e-16_ohm_m2": 8.28, "resistivity_times_mean_free_path_along_worst_axis_1e-16_ohm_m2": 9.99}, "ground_state": {"method": "r²SCAN", "program": "dft", "energy_above_hull_meV_per_atom": 94, "magnetic_order": "none"}, "notes_on_the_results": {"notes": ["The plasma frequency is 9.22 eV in the ab plane and 8.10 along c, with a root mean square of 8.86. On their own k-mesh, these sums have 0.36 states per eV and atom at the Fermi level.", "The resistivity times λ is 8.28 × 10⁻¹⁶ Ω m² in the ab plane and 9.99 along c, with a harmonic mean of 8.78."]}, "run_times": {"this_property": ["r²SCAN single point with band energies, 4 runs (4 atoms, 675 k-points): from 7 s (bands at 111 k-points) to 19 s (bands at 320 k-points) on 4 vCPUs (Intel Xeon), summing to 53 s.", "r²SCAN single point with band energies (4 atoms, 675 k-points, bands at 765 k-points): 6 s on 16 vCPUs (Intel Xeon).", "BoltzTraP2, band interpolation and Boltzmann transport, 3 runs (4 atoms, 5 bands): from 11 s (111 irreducible k-points) to 12 s (765 irreducible k-points) on 4 vCPUs (AMD EPYC), summing to 34 s.", "Together these used 7.4 vCPU-minutes."]}}